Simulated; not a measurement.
{"formula": "NaGaMo2O8", "space_group": "C2/c", "property": "relaxed structure and formation energy", "method": {"name": "r²SCAN", "program": "dft", "known_error": "On oxides and halides in our tests, it missed measured formation enthalpies by 0.07 eV per atom and volumes by 1% on average. Its competing phases and elements may have used any of our builds. Put on one zero, their energies agreed within 0.13 meV per atom in nine of ten, but about one magnetic run in fifty ended in another state."}, "notes": ["A learned potential took the relaxation's first steps, and DFT finished it. No distortion of lower symmetry was looked for, except any that an order of spins or orbitals brings, so the crystal may be unstable against one.", "The hull is built from a list of measured and predicted phases of these elements, in the same method. Most of those were relaxed by a learned potential and then loosely by DFT, which in a few left the potential's cell as it was.", "In our tests the cohesive energies of 22 transition metals missed by 0.4 eV per atom on average, and a compound carries its elements' errors in proportion.", "A label such as O1 counts that element's sites, in the structure's order.", "Through its 6 O, Na shares edges with 2 Ga, and corners with 6 Mo. Through its 6 O, Ga shares edges with 2 Na, and corners with 6 Mo. Through its 4 O, Mo shares corners with 3 Na and 3 Ga.", "The formation energy is relative to bcc Na, α-Ga, bcc Mo and O₂ molecules.", "Our list of phases has no other structure of this formula, so none was compared.", "In a wide-gap oxide of Ti, V, Nb, Ta, Mo or W, the gap in r²SCAN is typically 0 to 15% below the measured edge of absorption, by our tests."], "values": {"formation_energy_eV_per_atom": -2.136, "energy_above_hull_meV_per_atom": 1, "cohesive_energy_eV_per_atom": 5.3, "band_gap_eV": 4.11, "gap_is_direct": false, "least_direct_gap_eV": 4.23, "density_g_per_cm3": 3.95, "volume_Å3_per_atom": 14.44, "magnetic_order": "none", "dimensions_of_bonding": 3, "is_polar": false, "nearest_neighbours_Å": {"Mo–O": 1.72, "Ga–O": 1.94, "Na–O": 2.37}, "neighbours": {"Na": "6 O (2 at 2.37, 2 at 2.42 and 2 at 2.68 Å)", "Ga": "6 O (2 at 1.94, 2 at 1.96 and 2 at 1.99 Å) [GaO₆ octahedron]", "Mo": "4 O at 1.72 to 1.80 Å [MoO₄ tetrahedron]", "O1": "1 Mo at 1.80 Å, 1 Ga at 1.96 Å (Mo–O–Ga 127°) and 1 Na at 2.37 Å", "O2": "1 Mo at 1.76 Å and 1 Ga at 1.99 Å (Mo–O–Ga 155°)", "O3": "1 Mo at 1.79 Å, 1 Ga at 1.94 Å (Mo–O–Ga 145°) and 1 Na at 2.68 Å", "O4": "1 Mo at 1.72 Å and 1 Na at 2.42 Å"}, "shortest_distances_of_other_pairs_Å": {"Ga–Mo": 3.36, "Na–Ga": 3.41, "Na–Mo": 3.48}, "lowest_mixture_of_other_formulas": [{"formula": "Ga2Mo3O12", "space_group": "Pbcn", "share_of_atoms": 0.472, "formation_energy_eV_per_atom": -2.079, "structure_is_by_analogy": true}, {"formula": "Na2Mo2O7", "space_group": "Cmce", "share_of_atoms": 0.458, "formation_energy_eV_per_atom": -2.205, "structure_is_from": "the Materials Project"}, {"formula": "Ga2O3", "space_group": "C2/m", "share_of_atoms": 0.069, "formation_energy_eV_per_atom": -2.087, "structure_is_from": "the Materials Project"}], "energy_above_that_mixture_meV_per_atom": 1}, "structure": {"cell": {"a": 9.796, "b": 5.224, "c": 13.549, "beta": 90.92}, "sites": [["Na", "4e", 0, 0.0775, 0.25], ["Ga", "4a", 0, 0, 0], ["Mo", "8f", 0.1776, 0.462, 0.6174], ["O", "8f", 0.0765, 0.1739, 0.6163], ["O", "8f", 0.1031, 0.3145, 0.036], ["O", "8f", 0.15, 0.1057, 0.4172], ["O", "8f", 0.1731, 0.4038, 0.2332]], "relaxed_in": "r²SCAN", "before_relaxation": {"source": "a guess, made by putting other elements into another crystal's structure, and relaxing or resizing it with learned potentials", "space_group": "C2/c", "cell": {"a": 9.75, "b": 5.266, "c": 13.584, "beta": 90.34}, "sites": [["Na", "4e", 0, 0.0714, 0.25], ["Ga", "4a", 0, 0, 0], ["Mo", "8f", 0.1761, 0.465, 0.6176], ["O", "8f", 0.0773, 0.176, 0.6151], ["O", "8f", 0.1029, 0.3107, 0.0369], ["O", "8f", 0.1494, 0.1004, 0.4146], ["O", "8f", 0.1678, 0.4084, 0.2338]]}}, "notes_on_the_results": {"notes": ["The relaxed crystal is itself among the listed phases, one built by analogy with a form of NaAlMo₂O₈.", "No moments survive from a start with parallel spins.", "The band gap is indirect, from Γ to the zone-boundary point k = (1, 0, 0). The least direct gap lies at the zone-boundary point k = (1, 0, 0). Here k is in the reciprocal axes of the conventional cell."]}, "run_times": {"relaxation_and_ground_state": ["The learned potential PET-MAD, first guess at the structure, which DFT may not use (24 atoms): 10 s on 4 vCPUs (AMD EPYC).", "r²SCAN single point (24 atoms, 30 k-points, spin-polarised): 29 s on 4 vCPUs (Intel Xeon).", "r²SCAN single point (24 atoms, 120 k-points): 11 s on 16 vCPUs (Intel Xeon).", "r²SCAN relaxation (24 atoms, 30 k-points, 6 steps): 16 s on 16 vCPUs (Intel Xeon).", "r²SCAN single point with band energies (24 atoms, 30 k-points, bands at 77 k-points): 16 s on 16 vCPUs (Intel Xeon).", "r²SCAN single point with band energies (24 atoms, 30 k-points, bands at 10 k-points): 24 s on 4 vCPUs (Intel Xeon).", "Together these used 16 vCPU-minutes."]}}